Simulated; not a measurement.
{"formula": "CoPt3", "space_group": "Pm-3m", "property": "surface energy and work function", "of": {"face": "(1 1 0)", "terminations": ["CoPt, with 2 Pt at 1.37 Å beneath it as cut", "2 Pt, with CoPt at 1.37 Å beneath it as cut"]}, "method": {"name": "r²SCAN on a slab", "program": "dft", "known_error": "In our r²SCAN tests on four faces of Fe and Ni, work functions were 0.25 to 1.0 eV too low, and Fe's mean surface energy matched measurement; other magnets' are untested."}, "notes": ["The slab was started in the crystal's magnetic order, and no other was tried at the face.", "The surface stress is rough: in our test on one face of a metal, it went from 0.8 to 1.9 N/m with the mesh and the thickness.", "The moments are sizes, for each element's outermost atoms, however deep those lie. Each is within a sphere whose radius is about 0.4 of its atom's shortest bond, so a change in that bond at the face changes the value by that alone.", "The cut breaks 28.3 Co–Pt (2.74 Å) and 28.3 Pt–Pt (2.74 Å) bonds per nm², for the two new faces together.", "The slab's two sides differ, so its energy and stress are their means, and any pair of numbers is in the order of the terminations.", "The slab is bare and stoichiometric. A learned potential (PET-OMat) chose its cut and starting positions, from which r²SCAN relaxed it, with its middle held. A reconstruction may have been missed, and no other thickness was tried.", "The values leave out spin–orbit coupling.", "The remaining notes are on the crystal's structure and ground state.", "r²SCAN can give a metal moments that are too large, or that the real one lacks, and can choose the wrong order."], "caution": "The crystal's structure or ground state is in some doubt; see the notes after the results.", "values": {"mean_surface_energy_J_per_m2": 2.15, "work_function_eV": [4.79, 4.9], "mean_tensile_surface_stress_averaged_over_directions_N_per_m": 2.0, "outer_atoms_move_out_from_slab_middle_A": [{"Co": -0.17, "Pt": -0.14}, {"Pt": -0.07}], "moment_within_spheres_of_topmost_atoms_μB": [{"Co": 2.32, "Pt": 0.3}, {"Co": 2.32, "Pt": 0.39}], "their_moment_within_spheres_in_the_crystal_μB": [{"Co": 2.3, "Pt": 0.31}, {"Co": 2.3, "Pt": 0.31}]}, "structure": {"cell": {"a": 3.871}, "sites": [["Co", "1a", 0, 0, 0], ["Pt", "3c", 0, 0.5, 0.5]], "relaxed_in": "r²SCAN", "starting_structure": "a measured one from the Crystallography Open Database", "slab": {"atoms": 16, "thickness_A": 10.9, "surface_cell": {"a": 3.87, "b": 5.47, "gamma": 90.0}}}, "ground_state": {"method": "r²SCAN", "program": "dft", "energy_above_hull_meV_per_atom": 0, "magnetic_order": "ferromagnetic"}, "notes_on_the_results": {"notes": ["Another cut of this face gives 2.1 J/m².", "The remaining notes are on the crystal's structure and ground state.", "Learned potentials relaxed some other structures of this formula and put them higher, and DFT didn't calculate them, so one may still be lower."]}, "run_times": {"this_property": ["The learned potential PET-OMat, screening and relaxations of candidate slabs, 3 runs (at most 96 atoms): from 24 s (1 face) to 88 s (8 faces) on 16 vCPUs (Intel Xeon), summing to 2.3 min.", "r²SCAN relaxation in a fixed cell, 4 runs (spin-polarised, cell with vacuum): from 1.7 min (20 atoms, 49 k-points, 4 steps) to 7.0 min (32 atoms, 35 k-points, 4 steps) on 16 vCPUs, summing to 17 min.", "r²SCAN single point, 4 runs (spin-polarised): from 1.9 min (8 atoms, 1,680 k-points) to 11 min (20 atoms, 100 k-points, cell with vacuum) on 16 vCPUs, summing to 23 min.", "r²SCAN single point, 3 runs (4 atoms, spin-polarised): from 46 s (3,332 k-points) to 2.0 min (3,360 k-points) on 4 vCPUs (AMD EPYC), summing to 4.5 min.", "r²SCAN single point (16 atoms, 140 k-points, spin-polarised, cell with vacuum): 8.9 min on 32 vCPUs (AMD EPYC).", "Together these used 16 vCPU-hours.", "These runs were for 4 cuts of its faces together."]}}